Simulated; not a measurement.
{"formula": "Cu3Sn", "space_group": "Pmmn", "property": "electric field gradients and quadrupole couplings", "method": {"name": "r²SCAN", "program": "dft", "known_error": "In our tests on 74 crystals, 83 quadrupole couplings of various elements lay typically 10% from the measured ones, and within 25% four times in five, though small ones can be far off."}, "notes": ["The gradients are for atoms at rest. Vzz is the tensor's principal value of largest size. A coupling is the size of eQVzz/h, for the isotope's tabulated quadrupole moment Q (Stone, IAEA, INDC(NDS)-0833, 2021). A site's number counts its element's sites in the structure's order.", "Spin–orbit coupling is left out, which can move the gradients at and beside Sn. In our tests it moved some heavy elements' by next to nothing, and Bi's in Bi₂Se₃ by over half.", "The remaining notes are on the crystal's structure and ground state.", "r²SCAN puts grey tin, the reference for Sn, about 0.1 eV per atom too far below white tin, the metal (against the real difference in Mehl et al., arXiv:2010.07168). So a metal's formation energy can be about 0.1 eV too high for each Sn atom, as our fit to measured intermetallics also finds, with a wide scatter. That changes its energy above the hull only where elemental Sn is a competing phase."], "caution": "Some of these results are doubtful; see the notes after them.", "values": {"sites": {"Cu1": {"Vzz_1e21_V_per_m2": -0.53, "asymmetry": 0.91, "Vzz_axis": "along a", "isotope": "63Cu", "quadrupole_coupling_size_MHz": 2.83, "highest_NQR_line_MHz": 1.6}, "Cu2": {"Vzz_1e21_V_per_m2": 1.79, "asymmetry": 0.12, "Vzz_axis": "towards a neighbouring Sn", "isotope": "63Cu", "quadrupole_coupling_size_MHz": 9.55, "highest_NQR_line_MHz": 4.79}, "Sn": {"Vzz_1e21_V_per_m2": -1.64, "asymmetry": 0.3}}}, "structure": {"origin_choice": 2, "cell": {"a": 4.264, "b": 5.482, "c": 4.8}, "sites": [["Cu", "2a", 0.25, 0.25, 0.2022], ["Cu", "4e", 0.25, 0.5035, 0.6549], ["Sn", "2b", 0.25, 0.75, 0.1573]], "relaxed_in": "r²SCAN", "starting_structure": "a calculated one from the Materials Project"}, "ground_state": {"method": "r²SCAN", "program": "dft", "energy_above_hull_meV_per_atom": 32, "magnetic_order": "none"}, "notes_on_the_results": {"notes": ["At Cu1, a coarser mesh of k-points changes the gradient by 15%.", "By Löwdin's projections, Cu1's d orbitals hold 9.78 electrons, and dxy + dx²−y² − (dxz + dyz)/2 − dz² is 0.00, with z along the axis of Vzz; Cu2's d orbitals hold 9.78 electrons, and dxy + dx²−y² − (dxz + dyz)/2 − dz² is 0.00, with z along the axis of Vzz. These counts move charge from anions to cations, so they compare only between sites with like neighbours, and to about 0.03 electron. A positive imbalance makes Vzz more positive, but uneven p orbitals, which aren't counted, often outweigh it.", "At Sn, a coarser mesh of k-points may change the gradient by up to a quarter, or by 0.04 × 10²¹ V/m² where it is small.", "Where the asymmetry is near 1, Vzz's sign and axis say little.", "The remaining notes are on the crystal's structure and ground state.", "Another structure of this formula, one from the Materials Project in space group P6_3/mmc, lies 5 meV per atom below the crystal."]}, "run_times": {"this_property": ["r²SCAN single point with electric field gradients, 2 runs (8 atoms): 18 s (1,716 k-points) and 37 s (3,630 k-points) on 16 vCPUs.", "r²SCAN single point (8 atoms, 784 k-points): 36 s on 4 vCPUs (Intel Xeon).", "Together these used 17 vCPU-minutes."]}}